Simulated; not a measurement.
{"property": "formation energy and charge levels of a defect in a 2D semiconductor or insulator", "host": "monolayer WS₂ (2H)", "formula": "WS2", "defect": "an adatom of H", "symbol": "H_ad", "series": ["Adatoms on monolayer WS₂, with what is put in changing", "Monolayers with H as an adatom, with the host changing", "H_ad in monolayer WS₂, with the biaxial strain changing"], "method": "Plane-wave PAW DFT in our DFT code, on a free-standing monolayer that repeats only in its plane, with no symmetry and no vibrations. r²SCAN+rVV10 made 87 rough relaxations in a cell of 48 sites at one k-point, from different sites, remade bonds, random moves and net spins, and from the lowest neutral shapes among 120 relaxations in the learned potential PET-MAD and in another. r²SCAN+rVV10 relaxed the lowest few at each charge in the main cell of 108 sites at Γ, and HSE06, which has no dispersion here, relaxed the lowest few of those, and each charge's shape at the next. r²SCAN+rVV10 also tried HSE06's lowest. rev-vdW-DF2 relaxed only r²SCAN+rVV10's lowest, or failing that HSE06's. Each of these three functionals has its own lattice, which is held. Forces were brought under 0.025 eV/Å. The charges from −2 to +2 were tried. The screened hybrid is a single point on HSE06's structure. It is r²SCAN with a share of exact exchange that follows the sheet's calculated screening, from 7% at short range to 100% at long range. Spin–orbit coupling is only in the values that name it, which are single points with any moment along the normal. Each listed charge's lowest state in the main cell was tested by our DFT code's search for lower electronic states. A charged cell is corrected to a lone defect by our own form of the dielectric-slab correction (after Komsa and others, Phys. Rev. X 4, 031044), with r²SCAN+rVV10's static polarisabilities and the far atoms' potentials. The large cell has 243 sites.", "lab_check_and_known_error": "This kind missed its lab check for levels, sites and ionisation energies, and passed it for the type of doping. The levels were measured by tunnelling in Mo and W dichalcogenides on substrates, while these sheets are free, and are themselves uncertain by 0.1 to 0.35 eV. With spin–orbit shifts added, HSE06's one-electron levels missed 21 measured depths by 0.30 eV on average (14% of the gap, against a mark of 10%), mostly by being shallower, and ordered 87% of clearly different pairs rightly. Its charge transition levels missed 12 by 0.29 eV (15%), the screened hybrid's by 0.27 (14%), and both ordered only 55% rightly. HSE06 had the measured type of doping in 24 of 26 cases, and the site, shape or spin in 10 of 14, some of them measured on thicker crystals, and two hosts' ionisation energies missed by 3% on average. Before doubtful measurements were set aside those were 25 of 29, 10 of 15 and, for three hosts, 6%. No formation energy was checked against a measurement. In r²SCAN+rVV10, and mostly in Mo and W dichalcogenides, a cell about twice as large moved formation energies and levels by 0.02 eV on average (under 1% of the mean energy or gap), though a shallow carrier's can move by 0.2. In that functional VASP repeated 49 formation energies to 0.02 eV on average (0.7% of their mean size), and 99 levels to under 0.01 eV (0.3% of the gap). In 59 cases from across this kind, a search with three times the starts found an HSE06 state that was over 0.1 eV lower (4% of a typical gap) at 10 of 195 charges, by up to 0.85 eV, though at none in a Mo or W dichalcogenide.", "definitions": "A defect counts as named while its guests stay near their sites and no other atom leaves its own by most of a bond. Other defects of the same atoms, such as swaps, weren't searched in full. Charge transition levels are thermodynamic, between the lowest shapes and spins found at each charge, and include the weakly screened energy of charging a sheet in vacuum. Of the band gaps, only the screened hybrid's and G₀W₀'s have that energy too, so a level just beyond another method's edge (a negative depth) can be inside a free sheet's gap. The screened hybrid's depths can be a few tenths of an eV too large, as its gap is mostly wider than G₀W₀'s and lacks spin–orbit coupling. A substrate or a dielectric would narrow the gap, and make donors and acceptors shallower. A carrier spreads over the cell if its mean weight on the outer half of the atoms is over 60% of that on all. A charge that is only such a carrier isn't counted, and a method that doesn't hold a charge has no value for its levels. A defect that is positive at mid-gap acts as a donor, and one that is negative as an acceptor, while a neutral one may still be a deep trap. There two charges are given where a level lies within 0.1 eV, and a neutral defect's spread carrier counts as given up. The screening length is 2π times the in-plane polarisability. One-electron levels are Kohn–Sham eigenvalues above that method's valence band, aligned by the far atoms with no charge correction. They're among the ten bands on either side of the last filled one, less those that spread over the cell. Without spin or spin–orbit coupling each holds two electrons. HSE06's solid reservoirs have r²SCAN+rVV10's cells, which are scaled to its own minimum unless they hold layers, chains or molecules. In a limit that is rich in one of the host's elements, the monolayer sets the other's, and no further compound is considered. A method in which the monolayer is unstable against its elements has no such limits. Heights count from the bent sheet, and nearest atoms are in Å from the defect's middle, with z along the normal. Moments are Hirshfeld's. A small v is a vacancy.", "notes": ["At the charge +2, r²SCAN+rVV10 didn't hold a further hole at the defect.", "At the charge -2, r²SCAN+rVV10 didn't hold a further electron at the defect."], "host_values": {"lattice_constants_Å": {"HSE06": [3.159], "r²SCAN+rVV10": [3.17], "rev-vdW-DF2": [3.173]}, "bonds_in_HSE06_Å": {"W–S": [2.4]}, "band_gap_eV": {"HSE06": 2.36, "screened hybrid": 2.93, "r²SCAN+rVV10": 1.97, "rev-vdW-DF2": 1.86, "r²SCAN+rVV10 with spin–orbit coupling": 1.71, "G₀W₀ from r²SCAN, on HSE06's structure": 2.7}, "valence_band_from_the_vacuum_eV": {"HSE06": -6.11, "screened hybrid": -6.43, "r²SCAN+rVV10": -5.95, "rev-vdW-DF2": -5.93, "r²SCAN+rVV10 with spin–orbit coupling": -5.72}, "static_screening_length_in_r²SCAN+rVV10_Å": 37.7, "formation_energy_eV_per_formula_unit": {"HSE06": -2.74, "r²SCAN+rVV10": -2.55, "rev-vdW-DF2": -2.49}}, "formation_energy_when_neutral_eV": {"from H₂ gas": {"HSE06": 1.93, "r²SCAN+rVV10": 1.87, "rev-vdW-DF2": 1.88, "r²SCAN+rVV10 in the large cell": 1.88}}, "energy_released_as_the_free_neutral_atom_joins_the_sheet_eV": {"HSE06": 0.33, "r²SCAN+rVV10": 0.46, "rev-vdW-DF2": 0.55, "r²SCAN+rVV10 in the large cell": 0.46}, "charge_with_the_Fermi_level_at_mid_gap": {"HSE06": "+1 or 0", "screened hybrid": "+1 or 0", "r²SCAN+rVV10": "+1 or 0", "rev-vdW-DF2": "+1 or 0"}, "charges_stable_within_the_gap": {"HSE06": [1, 0, -1], "screened hybrid": [1, 0, -1]}, "charge_transition_levels": [{"transition": "(+1/0)", "caution": "Some of these results are doubtful; see the notes after them.", "from_the_vacuum_eV": {"HSE06": -4.84, "screened hybrid": -4.91, "r²SCAN+rVV10": -4.92, "rev-vdW-DF2": -5.01, "r²SCAN+rVV10 with spin–orbit coupling": -4.93, "r²SCAN+rVV10 in the large cell": -4.92}, "above_the_valence_band_eV": {"HSE06": 1.27, "screened hybrid": 1.52, "r²SCAN+rVV10": 1.03, "rev-vdW-DF2": 0.92, "r²SCAN+rVV10 with spin–orbit coupling": 0.8, "r²SCAN+rVV10 in the large cell": 1.03}, "below_the_conduction_band_eV": {"HSE06": 1.09, "screened hybrid": 1.41, "r²SCAN+rVV10": 0.94, "rev-vdW-DF2": 0.94, "r²SCAN+rVV10 with spin–orbit coupling": 0.91, "r²SCAN+rVV10 in the large cell": 0.94}, "notes_on_the_results": {"caution": ["At the charge +1 the same atoms were 0.2 eV lower as another defect, in r²SCAN+rVV10's rough search, which isn't counted."]}}, {"transition": "(0/-1)", "from_the_vacuum_eV": {"HSE06": -4.0, "screened hybrid": -4.03, "r²SCAN+rVV10": -4.07, "rev-vdW-DF2": -4.27, "r²SCAN+rVV10 with spin–orbit coupling": -4.08, "r²SCAN+rVV10 in the large cell": -4.08}, "above_the_valence_band_eV": {"HSE06": 2.11, "screened hybrid": 2.4, "r²SCAN+rVV10": 1.88, "rev-vdW-DF2": 1.66, "r²SCAN+rVV10 with spin–orbit coupling": 1.64, "r²SCAN+rVV10 in the large cell": 1.88}, "below_the_conduction_band_eV": {"HSE06": 0.25, "screened hybrid": 0.53, "r²SCAN+rVV10": 0.09, "rev-vdW-DF2": 0.21, "r²SCAN+rVV10 with spin–orbit coupling": 0.07, "r²SCAN+rVV10 in the large cell": 0.1}}], "agreement_of_the_methods": "HSE06, r²SCAN+rVV10 and rev-vdW-DF2 agree on the sign of the formation energy from the elements, and span 0.06 eV, or 3% of the largest. HSE06, screened hybrid, r²SCAN+rVV10 and rev-vdW-DF2 agree on its charge at mid-gap, though a level lies close to there. From the vacuum, the 4 functionals' (+1/0) levels span 0.17 eV, or 7% of HSE06's gap. From the vacuum, the 4 functionals' (0/-1) levels span 0.27 eV, or 11% of HSE06's gap.", "states": [{"charge": 1, "method": "HSE06", "net_spin_μB": 0, "structure": "One H lies 1.25 Å beyond the sheet's outer plane of atoms, in line with a site of S along the normal, with 1 S at 1.35 Å.", "Bader_charges_e": ["H +0.11"], "one_electron_levels_in_the_gap_eV": {"HSE06": [], "r²SCAN+rVV10 with spin–orbit coupling": ["1.62 (×2): empty"]}, "charge_correction_eV": 0.84, "nearest_atoms": ["H 0.00 0.00 2.82", "S 0.00 0.00 1.47", "W 0.00 -1.88 0.02", "W -1.63 0.94 0.02", "W 1.63 0.94 0.02", "S 1.60 -2.76 1.58", "S 3.19 0.00 1.58", "S -1.60 -2.76 1.58", "S 1.59 2.76 1.58", "S -1.59 2.76 1.58", "S -3.19 0.00 1.58"]}, {"charge": 0, "method": "HSE06", "net_spin_μB": 1, "structure": "One H lies 1.10 Å beyond the sheet's outer plane of atoms, leaning from its nearest atom, with 1 S at 1.40 Å.", "largest_moments_μB": ["W 0.53", "S 0.14", "H 0.10"], "Bader_charges_e": ["H +0.02"], "one_electron_levels_in_the_gap_eV": {"HSE06": ["0.76: up, filled, 51% on W, 38% on S, 11% on H", "2.05: down, empty, 50% on W, 39% on S, 11% on H"], "r²SCAN+rVV10 with spin–orbit coupling": ["0.63: filled", "1.39: empty"]}, "nearest_atoms": ["H 0.00 0.00 2.69", "S 0.89 0.51 1.74", "S -0.61 -2.19 1.59", "S -2.20 0.57 1.59", "W 0.98 -1.25 0.06", "W -0.59 1.48 0.06", "S -0.58 3.33 1.59", "S 2.59 -2.17 1.59", "W -2.17 -1.25 0.02"], "next_states_found": [{"higher_by_eV": {"HSE06": 0.5}, "net_spin_μB": 1, "structure": "One H lies 1.19 Å beyond the sheet's outer plane of atoms, in line with a site of S along the normal, with 1 S at 1.35 Å."}]}, {"charge": -1, "method": "HSE06", "net_spin_μB": 0, "structure": "One H lies 1.12 Å beyond the sheet's outer plane of atoms, leaning from its nearest atom, with 1 S at 1.42 Å. Of the host's atoms, these have drawn apart: S–W from 2.40 to 2.85 Å.", "Bader_charges_e": ["H -0.07"], "one_electron_levels_in_the_gap_eV": {"HSE06": ["1.36: filled, 54% on W, 36% on S, 9% on H"], "r²SCAN+rVV10 with spin–orbit coupling": ["1.11 (×2): filled"]}, "charge_correction_eV": 0.78, "nearest_atoms": ["H 0.00 0.00 2.73", "S 0.97 0.56 1.85", "S -0.46 -2.09 1.60", "S -2.05 0.66 1.60", "W 1.12 -1.12 0.09", "W -0.41 1.54 0.09", "W -2.03 -1.16 0.04", "S 2.75 -2.06 1.59", "S -0.41 3.42 1.59"]}], "lowest_neutral_shapes_of_the_search": [{"method": "r²SCAN+rVV10, roughly, in the small cell", "above_the_lowest_eV": 0.0, "net_spin_μB": 1, "structure": "One H lies 1.11 Å beyond the sheet's outer plane of atoms, leaning from its nearest atom, with 1 S at 1.42 Å."}, {"method": "r²SCAN+rVV10, roughly, in the small cell", "above_the_lowest_eV": 0.43, "net_spin_μB": 1, "structure": "One H lies 0.48 Å beyond the sheet's outer plane of atoms, leaning from its nearest atom, with 1 S at 1.36 Å. Of the host's atoms, these have drawn apart: S–W from 2.41 to 3.03 Å."}, {"method": "r²SCAN+rVV10, roughly, in the small cell", "above_the_lowest_eV": 0.87, "net_spin_μB": 1, "structure": "One H lies 0.22 Å beyond the sheet's outer plane of atoms, in line with a site of W along the normal, with 1 W at 1.69 Å."}], "run_times": ["r²SCAN+rVV10 single point in our DFT code (48 atoms): 13 s on 4 vCPUs (AMD EPYC).", "r²SCAN+rVV10 rough relaxations of the search, up to eight in turn, in our DFT code, 17 runs (49 atoms): 42 to 2,450 s each on 4 vCPUs (AMD EPYC, Intel Xeon).", "relaxations with a learned potential, and not DFT (49 atoms): 8 s on one shared H100.", "relaxations with the learned potential PET-MAD, and not DFT (49 atoms): 69 s on 16 vCPUs (Intel Xeon).", "r²SCAN+rVV10 single point in our DFT code, 5 runs (108 to 109 atoms): 25 to 51 s each on 16 vCPUs (AMD EPYC).", "r²SCAN+rVV10 relaxation in our DFT code, 7 runs (109 atoms): 40 to 267 s each on 16 vCPUs (AMD EPYC, Intel Xeon).", "HSE06 single point in our DFT code (108 atoms): 15 s on one H200.", "HSE06 relaxation in our DFT code, 7 runs (109 atoms): 97 to 591 s each on 16 vCPUs (AMD EPYC).", "HSE06 search for a lower electronic state in our DFT code, 3 runs (109 atoms): 1,031 to 1,335 s each on 16 vCPUs (AMD EPYC).", "r²SCAN+rVV10 search for a lower electronic state in our DFT code, 3 runs (109 atoms): 125 to 292 s each on 16 vCPUs (AMD EPYC).", "screened hybrid single point in our DFT code (108 atoms): 26 s on one H100.", "screened hybrid single point with a search for a lower electronic state in our DFT code, 2 runs (109 atoms): 936 to 1,075 s each on 16 vCPUs (AMD EPYC).", "rev-vdW-DF2 single point in our DFT code (108 atoms): 22 s on 16 vCPUs (AMD EPYC).", "rev-vdW-DF2 relaxation with a search for a lower electronic state in our DFT code, 3 runs (109 atoms): 41 to 148 s each on 16 vCPUs (AMD EPYC).", "r²SCAN+rVV10 spin–orbit single point in our DFT code (108 atoms): 12 s on one H200.", "r²SCAN+rVV10 spin–orbit single point with a search for a lower electronic state in our DFT code, 3 runs (109 atoms): 121 to 325 s each on 32 vCPUs (AMD EPYC).", "r²SCAN+rVV10 single point in our DFT code (243 atoms): 13 s on one H200.", "r²SCAN+rVV10 relaxation in our DFT code, 3 runs (244 atoms): 90 to 238 s each on 32 vCPUs (AMD EPYC).", "screened hybrid single point with a search for a lower electronic state in our DFT code, in which at least one calculation stopped for want of memory (109 atoms): 2,244 s on 16 vCPUs (AMD EPYC).", "screened hybrid single point with a search for a lower electronic state in our DFT code (109 atoms): 1,219 s on 60 vCPUs (AMD EPYC)."]}